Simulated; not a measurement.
{"formula": "Sr13Pt2", "space_group": "P-1", "property": "Bader charges", "method": {"name": "r²SCAN, with Bader's analysis of the density", "program": "our DFT code", "known_error": "In our tests on over 100 crystals, our DFT code's and VASP's mean charges of an element differed by 0.01 e in the median, and by about 0.3 e at most, in perchlorates, where our DFT code's match a calculation with all the electrons."}, "notes": ["Sites are numbered by element in the order of the structure's list, and are given only where an element's atoms differ by 0.05 e or more.", "A Bader charge is not an oxidation state: in a salt it's usually smaller, and in an alloy it also counts how the atoms share the space.", "Our own script averages the atoms' charges, and gives any maximum of the density on a bond between two like atoms of a non-metal or metalloid to those atoms.", "The values leave out spin–orbit coupling."], "caution": "Some of these results are doubtful; see the notes after them.", "values": {"mean_charges_e": null}, "structure": {"cell": {"a": 7.526, "b": 9.652, "c": 11.416, "alpha": 65.06, "beta": 83.45, "gamma": 82.91}, "sites": [["Sr", "1a", 0, 0, 0], ["Sr", "2i", 0.0817, 0.8512, 0.6951], ["Sr", "2i", 0.1419, 0.6997, 0.3805], ["Sr", "2i", 0.233, 0.5319, 0.0797], ["Sr", "2i", 0.3055, 0.3793, 0.7688], ["Sr", "2i", 0.3786, 0.2299, 0.4688], ["Sr", "2i", 0.4737, 0.0722, 0.1574], ["Pt", "2i", 0.192, 0.1152, 0.7325]], "relaxed_in": "r²SCAN", "starting_structure": "a calculated one from the Open Quantum Materials Database"}, "ground_state": {"method": "r²SCAN", "program": "our DFT code", "energy_above_hull_meV_per_atom": 2, "magnetic_order": "ferromagnetic", "kind_of_order_is_decided_in_this_method": false}, "notes_on_the_results": {"notes": ["A run for this analysis departs from the ground state's: a moment differs by 1.28 μB. So one of the two isn't converged, or they are in different states. For that reason its figures, which follow, don't count as the crystal's values.", "Bader charges, in e, as each element's mean: Sr +0.44 and Pt −2.87.", "Where an element's atoms differ, their charges by site are: Sr1 +1.01, Sr2 +0.59, Sr3 +0.55, Sr4 −0.49, Sr5 +0.60, Sr6 +0.53 and Sr7 +0.57.", "The atoms' regions have mean volumes, in Å³, of: Sr 47.6 and Pt 63.1.", "The remaining notes are on the crystal's structure and ground state.", "The magnetic order is undecided, since a rougher run with opposed spins, which are slight within the atomic spheres, ended near or below parallel spins and wasn't followed up. DFT often gives a metal weak moments that the real one lacks, so this one's may not be real."]}, "run_times": {"this_property": ["Our DFT code, r²SCAN single point with Bader charges, 2 runs (15 atoms, 140 k-points, spin-polarised): 5.7 to 9.1 min each on 16 vCPUs (AMD EPYC)."]}}